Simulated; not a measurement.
{"formula": "MgCoSi2", "space_group": "Cmcm", "property": "optical response and colour of a metal", "method": {"name": "r²SCAN", "program": "dft", "known_error": "In our tests on 21 metals, its reflectance near 633 nm missed the measured one by 4 percentage points in the median, but by 19 to 28 in copper, TiN and AuAl₂, and in an earlier test by 38 in VN."}, "notes": ["The spectrum is that of independent particles, without local fields or spin–orbit coupling. The free electrons' damping isn't calculated, but taken as 0.1 eV. The transitions between bands are smeared by 0.1 eV, and their lifetimes, which would smooth peaks and dips, are left out.", "A reflectance is a flat surface's at normal incidence, and the colour is that of its mirror reflection in daylight. They and ε are means over polarisations. The film is free-standing and has that mean ε, and the sunlight is AM1.5G. The sphere is far smaller than the wavelength, and a value for a range is a mean over photon energy.", "The lowest plasmon is taken as the first energy at which ε₁ rises through zero with an ε₂ under 2, or under 5 if that zero is sharp. The strongest peak of energy loss can lie far higher. Over 8 eV ε₁ often grazes zero, so the plasmon can be many eV wide, and another zero could have counted. Its energy hasn't been tested against measurement.", "The remaining notes are on the crystal's structure and ground state.", "r²SCAN puts the magnetic metals Cr, Fe and Co too low in energy beside many of their compounds, so one that has been made can seem unstable, most of all where that element is among its competing phases."], "values": {"unscreened_plasma_energy_of_free_electrons_eV": 4.71, "least_unscreened_plasma_energy_over_polarisations_eV": 3.71, "polarisation_of_plasmon_and_onset": "along c", "lowest_plasmon_eV": 18.85, "interband_onset_eV": null, "reflectance_percent": {"450 nm": 50, "550 nm": 52, "633 nm": 47, "650 nm": 47}, "permittivity_at_633_nm": {"ε1": 14, "ε2": 18}, "interband_ε2": {"0.5 eV": 20, "0.75 eV": 12, "1 eV": 13, "1.25 eV": 10, "1.5 eV": 11, "2 eV": 18, "3 eV": 18, "5 eV": 11}, "colour_CIELAB": {"L*": 76, "a*": -3, "b*": 1, "C*": 3}, "sunlight_absorbed_by_an_opaque_piece_percent": 49, "daylight_through_a_10_nm_film_percent": 20, "width_of_hyperbolic_range_eV": 0.16, "absorption_of_a_small_sphere_in_water_um2_per_um3": {"400 to 700 nm": 9.9, "700 to 1350 nm": 6.1}, "mean_interband_ε2_from_800_to_2500_nm": 12}, "structure": {"cell": {"a": 3.616, "b": 8.886, "c": 6.758}, "sites": [["Mg", "4c", 0, 0.0611, 0.25], ["Co", "4c", 0, 0.7825, 0.25], ["Si", "8f", 0, 0.3468, 0.0494]], "relaxed_in": "r²SCAN", "starting_structure": "a calculated one from the Alexandria database"}, "ground_state": {"method": "r²SCAN", "program": "dft", "energy_above_hull_meV_per_atom": 55, "magnetic_order": "none"}, "notes_on_the_results": {"notes": ["The free electrons' plasma energy is 4.71 eV (4.9 along a, 3.7 along b and 5.4 along c). The plasmon is given for light polarised along c, where the crystal conducts best. That polarisation's ε₁ first rises through zero at 1.39 eV, but with an ε₂ of 9.1 that is too damped to count as a plasmon. The lowest zero that is sharp, or has little loss, is the plasmon at 18.85 eV.", "Up to 8 eV, the mean ε₂ of the transitions between bands has a local peak of 23 at 2.3 eV. For light polarised along c, the ε₂ of the transitions between bands is already over 1 at 0.3 eV, the lowest energy that is looked at, so no onset is given. A clear window, in which it stays under 1 just above the plasmon, is looked for only where the plasmon lies under 5 eV.", "At 633 nm, depending on the polarisation, it reflects 51% along a, 48% along b and 43% along c, a contrast of 8 points.", "Between 0.5 and 5 eV, a small sphere of it in water absorbs with its most prominent peak at 1.31 eV, where its cross-section for each volume is 8.5 μm² per μm³ and ε is −2.8 + 9.3i for the polarisation that absorbs most. By 5 eV that cross-section has risen further, to 46. The sphere's plasmon needs ε₁ near −3.5 and a small ε₂.", "From 0.98 eV to 1.14 eV the crystal is hyperbolic: ε₁ is negative for one polarisation and positive for another, and in both larger in size than ε₂. The loss matters least at 1.05 eV, where ε is 1.3 + 23i along a, 10 + 8.0i along b and −17 + 13i along c. Its lower end is set by the positive ε₁, and just beyond it ε is 7.8 + 8.0i along b. Its upper end is set by the negative ε₁, and just beyond it ε is −11 + 11i along c."]}, "run_times": {"this_property": ["r²SCAN single point with independent-particle optics (8 atoms, 540 k-points, 270-point k-mesh for the optics, 81 bands, k·p interpolation between the k-points): 68 s on 4 vCPUs (AMD EPYC)."]}}